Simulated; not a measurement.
{"formula": "InGaP2", "space_group": "P-4m2", "property": "point defect", "of": {"defect": "Ce on In's site"}, "method": {"name": "HSE06 supercell at one k-point, with the atoms relaxed from where r²SCAN left them after a search in PBEsol, and corrected for its size", "program": "VASP 6.6.1, with our DFT code for the band gap and the permittivities, and pydefect 0.10.1 for the correction", "known_error": "Levels of a 4f shell weren't checked against measurement, but in r²SCAN Eu's lay 1.1 and 2.9 eV nearer the valence band, in two crystals, than an empirical model of spectra puts them; those tests had no relaxation in the hybrid."}, "notes": ["Charges from +1 to −3 were calculated, in a supercell of 48 atoms whose images lie 10.6 Å apart. There, at one mean-value k-point, away from Γ, VASP relaxed 21 defect structures with PBEsol, and then, with r²SCAN, the best at each charge that the defect held. A relaxation stops, often at its first step in the second functional, once it is predicted to gain under 4 meV more in the first or 8 meV in the second, and that gain is counted. One that runs out of steps may have up to 50 meV left. The size correction (after Kumagai and Oba) uses a static permittivity of 12.2 to 12.3 by axis.", "Only the nearest neighbours are listed, so longer bonds may be left out.", "The remaining notes are on the crystal's structure and ground state.", "The gap in r²SCAN is typically 20 to 30% too narrow, by our tests."], "caution": "Some of these results are doubtful; see the notes after them.", "structure": {"cell": {"a": 4.002, "c": 5.718}, "sites": [["In", "1a", 0, 0, 0], ["Ga", "1c", 0.5, 0.5, 0.5], ["P", "2g", 0, 0.5, 0.2714]], "relaxed_in": "r²SCAN", "starting_structure": "an ordered model of a disordered alloy, made by putting other elements into a structure from the Materials Project or the Crystallography Open Database and relaxing it with the learned potential PET-OMat"}, "values": {"host_band_gap_eV": 1.76, "stable_charges": [0], "transition_levels": []}, "ground_state": {"method": "r²SCAN", "program": "our DFT code", "energy_above_hull_meV_per_atom": 29, "magnetic_order": "none"}, "notes_on_the_results": {"notes": ["VASP then relaxed the perfect cell and five of the defect's structures in HSE06, on the same lattice. The perfect cell's atoms moved by up to 0.01 Å, which gained 0.00 eV, and the defect's structures were given the same moves beforehand. The valence-band top is the perfect cell's highest level, moved by r²SCAN's step from its k-point to the true top. The gap of 1.76 eV is HSE06's by our DFT code on r²SCAN's structure, plus the 0.01 eV by which relaxing widened it at the cell's k-point.", "With r²SCAN, VASP also ran the states that are stable or nearly so in a larger supercell, of 96 atoms whose images lie 14.0 Å apart, but at a charge of −1, a carrier that was held in the first cell didn't stay localised there. So they all keep the first cell's energies, of which that state's is less sure than usual.", "The defect is neutral at every Fermi level, with no level found in the gap. No positive state was found to be stable in the gap (though the crossing (+1/0) lies only 0.29 eV inside the valence band). No negative state was found to be stable in the gap.", "Counting from the valence-band top, the study from r²SCAN's energies, in HSE06's gap of 1.75 eV on r²SCAN's structure, has (+1/0) at 0.27 eV.", "At a charge of 0, with one unpaired electron and 97% of the atoms' spin on one Ce, it has 4 P at 2.74 Å, where In had 4 P at 2.53 Å.", "The defect's own relaxation in HSE06 gained 0.05 eV at +1, 0.01 eV at 0, 0.02 eV at −1, 0.01 eV at −2 and 0.02 eV at −3.", "Where Ce has a partly filled d or f shell, its levels are less sure, since its starting structures and spins are r²SCAN's, and a hybrid too can misplace such a shell. Spin–orbit coupling is left out, though it is strong in the f shell of Ce.", "The remaining notes are on the crystal's structure and ground state.", "Another structure of this formula, one from Alexandria in space group I-42d, lies 17 meV per atom below the crystal."]}, "run_times": {"this_property": ["Our DFT code, r²SCAN single point (4 atoms, 96 k-points): 8 s on 4 vCPUs (Intel Xeon Platinum 8488C).", "Our DFT code, HSE06 single point with band energies (4 atoms, 245 k-points, bands at 1 k-point): 27 s on 16 vCPUs (AMD EPYC).", "Our DFT code, r²SCAN single point with band energies (4 atoms, 245 k-points, bands at 4 k-points): 6 s on 4 vCPUs (AMD EPYC).", "Our DFT code, r²SCAN DFPT Γ-point phonons, permittivity and Born charges with their ground state (4 atoms, 256 k-points, 864-point k-mesh for the density and further k-points of its own for the field's response): 58 s on 4 vCPUs (Intel Xeon 6975P-C).", "pydefect, finite-size charge corrections, 28 runs: 2 to 4 s each on 4 vCPUs (AMD EPYC), summing to 64 s.", "Its runs, timed or not, include those on the perfect crystal, and the semilocal search for the defect's structures."]}}